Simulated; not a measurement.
{"formula": "C14H12ClNO3", "space_group": "P-1", "property": "relaxed structure and formation energy", "method": {"name": "r²SCAN+rVV10", "program": "dft", "known_error": "On molecular and organic crystals with hydrogen in our tests, none with a Hubbard U, it put 14 formation energies 0.1 eV per atom below their measured enthalpies, and made volumes 5% too small, on average. Its competing phases and elements may have used any of our builds. Put on one zero, their energies agreed within 0.13 meV per atom in nine of ten, but about one magnetic run in fifty ended in another state."}, "notes": ["The hull is built from a list of measured and predicted phases of these elements, in the same method. Most of those were relaxed by a learned potential and then loosely by DFT, which in a few left the potential's cell as it was.", "The formation energy leaves out zero-point energy, which matters with so much hydrogen, and in our tests those of compounds rich in N–H bonds lay 0.06 to 0.19 eV per atom below their measured enthalpies.", "The cohesive energy is relative to free atoms, and not to free molecules.", "An organic compound can lie far above the hull and still keep, since its bonds change only over high barriers.", "The groups are judged by their atoms' distances, and leave out bonds to metals.", "A label such as C1 counts that element's sites, in the structure's order.", "The formation energy is relative to graphite, H₂ molecules, O₂ molecules, N₂ molecules and Cl₂ molecules.", "Our list of phases has no other structure of this formula, so none was compared.", "In a crystal of molecules, the gap in r²SCAN+rVV10 was typically 35 to 45% narrower than by G₀W₀ in our tests."], "structure": {"cell": {"a": 7.226, "b": 8.115, "c": 10.443, "alpha": 100.45, "beta": 101.62, "gamma": 90.43}, "sites": [["C", "2i", 0.0162, 0.0606, 0.181], ["C", "2i", 0.1053, 0.1878, 0.1306], ["C", "2i", 0.1015, 0.5639, 0.3441], ["C", "2i", 0.1277, 0.7361, 0.391], ["C", "2i", 0.1302, 0.9642, 0.2648], ["C", "2i", 0.1782, 0.4525, 0.4242], ["C", "2i", 0.1884, 0.9668, 0.8529], ["C", "2i", 0.2051, 0.7364, 0.9728], ["C", "2i", 0.2293, 0.7971, 0.5196], ["C", "2i", 0.2813, 0.515, 0.551], ["C", "2i", 0.2935, 0.8557, 0.9298], ["C", "2i", 0.2997, 0.6141, 0.0501], ["C", "2i", 0.3086, 0.6862, 0.5999], ["C", "2i", 0.339, 0.9895, 0.306], ["H", "2i", 0.0207, 0.5177, 0.2445], ["H", "2i", 0.1021, 0.1668, 0.7342], ["H", "2i", 0.1553, 0.3187, 0.3893], ["H", "2i", 0.2466, 0.9311, 0.5577], ["H", "2i", 0.2553, 0.6248, 0.1452], ["H", "2i", 0.2603, 0.4854, 0.998], ["H", "2i", 0.3899, 0.7313, 0.6994], ["H", "2i", 0.3771, 0.1142, 0.3664], ["H", "2i", 0.3994, 0.8957, 0.3623], ["H", "2i", 0.4026, 0.985, 0.2193], ["H", "2i", 0.4464, 0.8663, 0.9514], ["H", "2i", 0.4522, 0.6355, 0.0687], ["O", "2i", 0.014, 0.7164, 0.9476], ["O", "2i", 0.2722, 0.2265, 0.1477], ["O", "2i", 0.2739, 0.0797, 0.8159], ["N", "2i", 0.0438, 0.8445, 0.306], ["Cl", "2i", 0.3714, 0.3751, 0.6527]], "relaxed_in": "r²SCAN+rVV10", "before_relaxation": {"source": "a measured one from the Crystallography Open Database", "space_group": "P-1", "cell": {"a": 7.337, "b": 8.292, "c": 10.59, "alpha": 98.53, "beta": 102.81, "gamma": 91.99}, "sites": [["C", "2i", 0.0135, 0.0577, 0.1822], ["C", "2i", 0.1011, 0.1834, 0.1298], ["C", "2i", 0.1042, 0.5667, 0.3421], ["C", "2i", 0.1274, 0.7329, 0.3906], ["C", "2i", 0.1266, 0.9601, 0.2639], ["C", "2i", 0.1802, 0.4561, 0.421], ["C", "2i", 0.189, 0.9664, 0.8476], ["C", "2i", 0.2079, 0.7388, 0.9675], ["C", "2i", 0.2253, 0.7879, 0.5184], ["C", "2i", 0.2787, 0.5119, 0.547], ["C", "2i", 0.2933, 0.8562, 0.9238], ["C", "2i", 0.2993, 0.6158, 0.0443], ["C", "2i", 0.3036, 0.677, 0.5974], ["C", "2i", 0.3354, 0.9833, 0.3021], ["H", "2i", 0.0358, 0.5321, 0.2565], ["H", "2i", 0.0749, 0.1663, 0.7258], ["H", "2i", 0.162, 0.3475, 0.3905], ["H", "2i", 0.2445, 0.9062, 0.5578], ["H", "2i", 0.2583, 0.6257, 0.1302], ["H", "2i", 0.2596, 0.51, 0.9926], ["H", "2i", 0.3716, 0.7136, 0.6861], ["H", "2i", 0.3726, 0.0959, 0.3594], ["H", "2i", 0.3836, 0.9041, 0.3513], ["H", "2i", 0.3895, 0.977, 0.2243], ["H", "2i", 0.4224, 0.8653, 0.9444], ["H", "2i", 0.4367, 0.6338, 0.0578], ["O", "2i", 0.0163, 0.719, 0.9446], ["O", "2i", 0.2667, 0.2187, 0.1429], ["O", "2i", 0.2747, 0.0762, 0.8082], ["N", "2i", 0.0419, 0.8431, 0.3073], ["Cl", "2i", 0.3686, 0.3711, 0.647]]}}, "values": {"formation_energy_eV_per_atom": -0.221, "energy_above_hull_meV_per_atom": 246, "cohesive_energy_eV_per_atom": 5.08, "band_gap_eV": 2.94, "gap_is_direct": false, "least_direct_gap_eV": 2.96, "density_g_per_cm3": 1.57, "volume_Å3_per_atom": 9.5, "magnetic_order": "none", "covalent_groups_of_non_metals_per_formula_unit": {"C14H12ClNO3": 1}, "dimensions_of_bonding": 0, "is_polar": false, "nearest_neighbours_Å": {"H–N": 1.05, "C–H": 1.08, "C–O": 1.21, "C–N": 1.33, "C–C": 1.35, "C–Cl": 1.74}, "neighbours": {"C1": "3 C (1 at 1.42, 1 at 1.44 and 1 at 1.45 Å)", "C2": "2 O at 1.21 and 1.40 Å and 1 C at 1.44 Å", "C3, C6, C9, C11 and C13": "1 H at 1.08 to 1.09 Å and 2 C at 1.35 to 1.44 Å (C–C–C 119 to 121°)", "C4 and C5": "2 C at 1.39 to 1.49 Å and 1 N at 1.33 to 1.42 Å", "C7 and C8": "1 O at 1.26 to 1.36 Å and 2 C at 1.35 to 1.48 Å", "C10": "2 C at 1.39 Å (122° apart) and 1 Cl at 1.74 Å", "C12 and C14": "3 H at 1.09 Å and 1 C at 1.48 to 1.49 Å", "H1, H3, H4, H5, H6, H7, H8, H9, H10, H11 and H12": "1 C at 1.08 to 1.09 Å", "H2": "1 N at 1.05 Å, facing 1 O at 1.60 Å (N–H···O 144°)", "O1": "2 C at 1.36 and 1.40 Å (123° apart)", "O2 and O3": "1 C at 1.21 to 1.26 Å", "N": "1 H at 1.05 Å and 2 C at 1.33 and 1.42 Å (C–N–C 127°)", "Cl": "1 C at 1.74 Å"}, "lowest_mixture_of_other_formulas": [{"formula": "C", "share_of_atoms": 0.435}, {"formula": "H2O", "space_group": "R-3", "share_of_atoms": 0.29, "formation_energy_eV_per_atom": -1.067, "structure_is_from": "the Materials Project"}, {"formula": "NH4Cl", "space_group": "P-43m", "share_of_atoms": 0.194, "formation_energy_eV_per_atom": -0.706, "structure_is_from": "the Materials Project"}, {"formula": "CH4", "space_group": "I-43m", "share_of_atoms": 0.081, "formation_energy_eV_per_atom": -0.258, "structure_is_from": "the Materials Project"}], "energy_above_that_mixture_meV_per_atom": 246}, "measured": ["Measured at 150 K: a = 7.337 Å, b = 8.292 Å, c = 10.590 Å, α = 98.53°, β = 102.81° and γ = 91.99° (Journal of the American Chemical Society, 2000; COD 4116204). The relaxed volume is 4.9% smaller. In the measured cell, the relaxed fractional coordinates put every atom but H within 0.09 Å of its measured place, and every H within 0.24 Å. A measured place of H is often rough, above all where it was found with X-rays, which hardly see H and put it too near the atom that it is bonded to."], "notes_on_the_results": {"notes": ["DFT reaches this structure both by itself and after a learned potential has taken the relaxation's first steps. No distortion of lower symmetry was looked for, except any that an order of spins or orbitals brings, so the crystal may be unstable against one.", "The strongest bonds, judged by their lengths, form separate C₁₄H₁₂O₃NCl groups, and the shortest contact between those is H–H at 2.28 Å. Between atoms other than H it is C–C at 3.27 Å.", "No moments survive from a start with parallel spins.", "The band gap is indirect, from Γ to the zone-boundary point k = (0.5, 0, −0.5). The least direct gap lies at a point near k = (0.18, 0.07, −0.26). Here k is in the reciprocal axes of the conventional cell."]}, "run_times": {"relaxation_and_ground_state": ["The learned potential PET-MAD, first guess at the structure, which DFT may not use (62 atoms): 51 s on 4 vCPUs (AMD EPYC).", "r²SCAN+rVV10 single point, 2 runs (62 atoms, 18 k-points, spin-polarised): 25 to 37 s each on 16 vCPUs (Intel Xeon).", "r²SCAN+rVV10 relaxation, 4 runs (62 atoms): from 20 s (18 k-points, 2 steps) to 54 s (72 k-points, 2 steps) on 16 vCPUs (Intel Xeon), summing to 2.9 min.", "r²SCAN+rVV10 single point with band energies, 2 runs (62 atoms, 18 k-points): 24 s (bands at 37 k-points) and 41 s (bands at 81 k-points) on 16 vCPUs (Intel Xeon).", "Together these used 84 vCPU-minutes."]}}